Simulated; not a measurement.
{"formula": "RbNiUS4", "space_group": "P2_1/m", "property": "electric field gradients and quadrupole couplings", "method": {"name": "r²SCAN", "program": "our DFT code", "known_error": "In our tests on 74 crystals, none a known magnet or with a U, 83 quadrupole couplings lay typically 10% from the measured ones, but small ones can be far off, and in four salts with nearly degenerate d orbitals Fe's Mössbauer splittings were mostly 1.6 to 3 times too large."}, "notes": ["The gradients are for atoms at rest. Vzz is the tensor's principal value of largest size. A coupling is the size of eQVzz/h, for the isotope's tabulated quadrupole moment Q (Stone, IAEA, INDC(NDS)-0833, 2021). A site's number counts its element's sites in the structure's order.", "Spin–orbit coupling is left out, which can move the gradients at and beside U. In our tests it moved some heavy elements' by next to nothing, and Bi's in Bi₂Se₃ by over half.", "The gradient at Ni is less sure than the known error says. In our repeats of gradients over 0.3 × 10²¹ V/m² that passed our other checks, our DFT code's and VASP's sizes differed by over a quarter at 17 of 48 sites of Ni and 12 of 44 of Ir, against 4% of all others.", "The gradients are those of the magnetic state, whose order, uneven filling of the orbitals or slight distortion can give a site a gradient or an asymmetry that the structure's symmetry forbids. Where it makes a site's atoms differ, the largest is given. An NQR line leaves out the hyperfine field of that order, which would split it.", "The remaining notes are on the crystal's structure and ground state.", "A partly filled 5f shell has several states in r²SCAN, and a calculation can end in one that is up to 0.1 eV per atom above the lowest, with another gap and another ranking of the magnetic orders.", "The ground state's moments on uranium are the spins alone, without the orbital moments that spin–orbit coupling brings. The real moments on uranium, and their order, may be quite different, or they may vanish.", "r²SCAN puts the filled 5f levels of uranium too high and the empty ones too low, which can close a gap.", "Without a U, r²SCAN can turn an insulating sulfide or selenide with moments into a metal, as r²SCAN did GaV₄S₈ in our tests, though most such metals had no gap in HSE06 either.", "r²SCAN can give a metal moments that are too large, or that the real one lacks, and can choose the wrong order."], "caution": "Some of these results are doubtful; see the notes after them.", "structure": {"cell": {"a": 6.542, "b": 5.924, "c": 9.06, "beta": 107.37}, "sites": [["Rb", "2e", 0.2535, 0.25, 0.0549], ["Ni", "2e", 0.7743, 0.25, 0.6703], ["U", "2e", 0.257, 0.25, 0.5545], ["S", "2e", 0.578, 0.25, 0.4263], ["S", "2e", 0.5577, 0.25, 0.8158], ["S", "4f", 0.0175, 0.5081, 0.6985]], "relaxed_in": "r²SCAN", "starting_structure": "a calculated one from the Alexandria database"}, "values": {"sites": {"Rb": {"Vzz_1e21_V_per_m2": 3.08, "asymmetry": 0.06, "Vzz_axis": "at 70° to its shortest bond (to S)", "isotope": "87Rb", "quadrupole_coupling_size_MHz": 9.96, "highest_NQR_line_MHz": 4.98}, "Ni": {"Vzz_1e21_V_per_m2": 6.27, "asymmetry": 0.56, "isotope": "61Ni", "quadrupole_coupling_size_MHz": 24.5, "highest_NQR_line_MHz": 12.9}, "U": {"Vzz_1e21_V_per_m2": null}, "S1": {"Vzz_1e21_V_per_m2": -5.67, "asymmetry": 0.19, "isotope": "33S", "quadrupole_coupling_size_MHz": 9.52, "highest_NQR_line_MHz": 4.79}, "S2": {"Vzz_1e21_V_per_m2": 5.18, "asymmetry": 0.39, "isotope": "33S", "quadrupole_coupling_size_MHz": 8.7, "highest_NQR_line_MHz": 4.46}, "S3": {"Vzz_1e21_V_per_m2": 10.8, "asymmetry": 0.12, "isotope": "33S", "quadrupole_coupling_size_MHz": 18.1, "highest_NQR_line_MHz": 9.07}}}, "ground_state": {"method": "r²SCAN", "program": "our DFT code", "energy_above_hull_meV_per_atom": 89, "magnetic_order": "antiferromagnetic"}, "notes_on_the_results": {"notes": ["In 10²¹ V/m², Vzz comes out as +27.7 (asymmetry 0.86) at U. That isn't given as a value, since the f shell may be partly filled, and this calculation can't be relied on for which of its orbitals are filled.", "At Ni, S1, S2 and S3, a coarser mesh of k-points may change the gradient by up to a quarter, or by 0.04 × 10²¹ V/m² where it is small.", "Where the asymmetry is near 1, Vzz's sign and axis say little."]}, "run_times": {"this_property": ["Our DFT code, r²SCAN single point with electric field gradients, 2 runs (14 atoms, spin-polarised): 2.5 min (270 k-points) and 4.5 min (560 k-points) on 16 vCPUs (Intel Xeon)."]}}